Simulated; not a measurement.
{"formula": "NaInSeS", "space_group": "I2_12_12_1", "property": "Bader charges", "method": {"name": "r²SCAN+rVV10, with Bader's analysis of the density", "program": "our DFT code", "known_error": "In our tests on over 100 crystals, our DFT code's and VASP's mean charges of an element differed by 0.01 e in the median, and by about 0.3 e at most, in perchlorates, where our DFT code's match a calculation with all the electrons."}, "notes": ["A Bader charge is not an oxidation state: in a salt it's usually smaller, and in an alloy it also counts how the atoms share the space.", "Our own script averages the atoms' charges, and gives any maximum of the density on a bond between two like atoms of a non-metal or metalloid to those atoms.", "The remaining notes are on the crystal's structure and ground state.", "The gap in r²SCAN+rVV10 is typically 20 to 30% too narrow, by our tests."], "values": {"mean_charges_e": {"Na": 0.86, "In": 1.26, "Se": -1.01, "S": -1.11}, "mean_basin_volumes_Å3": {"Na": 10.5, "In": 19.8, "Se": 42.2, "S": 37.1}}, "structure": {"cell": {"a": 6.614, "b": 6.742, "c": 9.832}, "sites": [["Na", "4c", 0, 0.25, 0.1028], ["In", "4c", 0, 0.25, 0.6214], ["Se", "4a", 0.7244, 0, 0.25], ["S", "4b", 0.25, 0.957, 0]], "relaxed_in": "r²SCAN+rVV10", "starting_structure": "a calculated one from the Open Quantum Materials Database"}, "ground_state": {"method": "r²SCAN+rVV10", "program": "our DFT code", "energy_above_hull_meV_per_atom": 57, "magnetic_order": "none"}, "run_times": {"this_property": ["Our DFT code, r²SCAN+rVV10 single point with Bader charges (8 atoms, 200 k-points): 41 s on 4 vCPUs (Intel Xeon)."]}}